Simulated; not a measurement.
{"formula": "LiVF3", "space_group": "R3c", "property": "orbital make-up of the electronic states", "method": {"name": "r²SCAN+U (U = 1 eV on V), with Löwdin's projections of the states", "program": "our DFT code", "known_error": "In our tests on eleven compounds of Cr to Ni, VASP's U, which acts on other orbitals than our DFT code's, gave the d states 1 to 9 points more of the valence edge, in one made the lowest empty state another band's, and moved the d states' centre up by up to 0.4 eV and the anion's p down by up to 0.6 in the five where those were compared, while another choice of orbitals often changes a share by 10 to 60% of itself."}, "notes": ["Our DFT code projects the states on free atoms' orbitals, made orthogonal by Löwdin's method, and our own script averages over energy, so counts and shares are approximate.", "A shell's centre is the mean energy of the middle 80% of its filled states, over all its element's atoms, and its marks are the means around their 10% and 90% points. Its count includes its share of the bonds, so a formally empty shell has one too.", "What a shell has below the lowest energy that is counted, as in the 2s bands of N, O and F, is left out, so its count can be short.", "Energies are from the valence-band top, and states are counted down to −12 eV. A shell may have gaps between its marks, so its centre is a mean and needn't be a level. Weight in a distant band can pull a mark far out, and the centre too.", "The U lowers the filled states of the shell that it acts on and raises the empty ones, so these figures depend on its size.", "The shares of the highest filled and the lowest empty state are means over any states that are degenerate with them. Those within 0.3 eV can differ, since a flatter band nearby can outweigh that state.", "The remaining notes are on the crystal's structure and ground state.", "In our tests on five chlorides and bromides, the gap in r²SCAN with a U was up to 1.5 eV too narrow. We have tested no fluoride, whose gap may be several eV too narrow.", "r²SCAN+U can choose the wrong magnetic order, or give one to a crystal that really has none."], "caution": "Some of these results are doubtful; see the notes after them.", "structure": {"cell": {"a": 5.167, "c": 14.115}, "sites": [["Li", "6a", 0, 0, 0], ["V", "6a", 0, 0, 0.2074], ["F", "18b", 0.0074, 0.3165, 0.1146]], "relaxed_in": "r²SCAN+U (U = 1 eV on V)", "starting_structure": "a calculated one from the Materials Project"}, "values": {"filled_shells": {"V 3d": {"electrons_per_atom": 3.4, "centre_eV": -1.01, "lower_mark_eV": -7.0, "upper_mark_eV": -0.1}, "F 2p": {"electrons_per_atom": 5.7, "centre_eV": -6.64, "lower_mark_eV": -7.8, "upper_mark_eV": -5.7}}, "shares_within_0.3_eV_of_the_valence_band_top_percent": {"V 3d": 90, "F 2p": 9, "the rest": 1}, "shares_within_0.3_eV_of_the_conduction_band_bottom_percent": {"F 2p": 2, "V 3d": 1, "the rest": 97}, "shares_of_the_highest_filled_state_percent": {"V 3d": 87, "F 2p": 12, "the rest": 1}, "shares_of_the_lowest_empty_state_percent": {"the rest": 100}, "other_spins_edge_below_the_valence_band_top_eV": 5.46, "other_spins_edge_above_the_conduction_band_bottom_eV": 0.67, "top_and_bottom_have_opposite_spins": false}, "ground_state": {"method": "r²SCAN+U", "program": "our DFT code", "energy_above_hull_meV_per_atom": 23, "magnetic_order": "ferromagnetic"}, "notes_on_the_results": {"notes": ["The rest of the states lies in shells that aren't named, such as most elements' outer s, or in no orbital, as between the atoms. At the conduction-band bottom it is so large that the named shells are a poor description. Most metals' empty p shells aren't projected on, so their neighbours' counts and shares take in part of that weight.", "The remaining notes are on the crystal's structure and ground state.", "The gap depends on the magnetic order: on the k-points of the final runs in r²SCAN+U, an order with opposed spins at +1.2 meV per V has a gap about 0.3 eV wider than the given order's."]}, "run_times": {"this_property": ["Our DFT code, r²SCAN+U single point with density of states (10 atoms, 6×6×6 k-mesh, 13×13×13 k-mesh for the density of states, spin-polarised): 36 s on 16 vCPUs (Intel Xeon)."]}}